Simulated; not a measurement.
{"formula": "K2MgPuS4", "space_group": "P2/m", "property": "refractive index and optical absorption", "method": {"name": "r²SCAN by independent particles, moved to HSE06's gap, without excitons, local fields, phonons or spin–orbit coupling", "program": "dft", "known_error": "We have no test on magnets, and in our tests on 54 other crystals with direct gaps over 1.2 eV, it missed the refractive index measured below the gap by 3% on average."}, "notes": ["Spin–orbit coupling, which is left out, splits a partly filled f shell, and may change the gap and this spectrum markedly.", "The onsets share the error of HSE06's gap. We have no test on such magnets, and in our tests on four magnetic dioxides of actinides HSE06 missed the measured gap by 0.3 eV on average.", "Coordinates of k are in the reciprocal axes of the conventional cell.", "The remaining notes are on the crystal's structure and ground state.", "A partly filled 5f shell has several states in r²SCAN, and a calculation can end in one that is up to 0.1 eV per atom above the lowest, with another gap and another ranking of the magnetic orders.", "r²SCAN puts the filled 5f levels of plutonium too high and the empty ones too low, so the real gap may be much wider than r²SCAN's.", "r²SCAN can choose the wrong magnetic order, or give one to a crystal that really has none."], "caution": "Some of these results are doubtful; see the notes after them.", "values": {"refractive_index_at_long_wavelengths": 2.26, "electronic_permittivity": 5.12, "refractive_index_at_589_nm": 2.51, "refractive_index_at_589_nm_by_polarisation": {"at 34° from c": 2.2, "along b": 2.65, "at 16° from a": 2.68}, "birefringence_at_long_wavelengths": 0.26, "birefringence_at_589_nm": 0.487, "abbe_number": null, "onset_of_direct_absorption_at_1_per_μm_eV": 1.79, "onset_above_band_gap_eV": 0.13, "onset_of_direct_absorption_at_10_per_μm_eV": 2.89, "direct_absorption_at_589_nm_per_μm": 7.8, "efficiency_of_an_ideal_solar_cell_0.5_μm_thick_by_direct_absorption_percent": 24.6}, "structure": {"cell": {"a": 6.736, "b": 4.037, "c": 7.64, "beta": 107.69}, "sites": [["K", "1a", 0, 0, 0], ["K", "1e", 0.5, 0.5, 0], ["Mg", "1f", 0, 0.5, 0.5], ["Pu", "1g", 0.5, 0, 0.5], ["S", "2m", 0.2327, 0, 0.6953], ["S", "2n", 0.2642, 0.5, 0.3008]], "relaxed_in": "r²SCAN", "starting_structure": "a calculated one from the Alexandria database"}, "ground_state": {"method": "r²SCAN", "program": "dft", "energy_above_hull_meV_per_atom": 27, "magnetic_order": "ferromagnetic", "kind_of_order_is_decided_in_this_method": false}, "notes_on_the_results": {"notes": ["Every transition is moved up by 0.89 eV, which makes the least direct gap 1.78 eV, as in HSE06. The band gap in HSE06 is 1.66 eV, and without phonons nothing is absorbed between the two.", "The transition across r²SCAN's least direct gap, at a point near k = (0.44, 0, −0.36), is forbidden or nearly so: its Kane energy 2|p|²/m is under 0.01 eV. The first transition at that point whose mean Kane energy is 1 eV or more lies 1.63 eV higher.", "Some polarisation reaches 1 per μm at 1.78 eV, and at 1.95 eV all of them do, a spread of 0.16 eV. The first polarisation lies along b and the last nearly perpendicular to the ab plane, 90° apart.", "Up to 9 eV, the mean ε₂, smoothed by 0.1 eV, has peaks of 1.7 at 2.2 eV, 1.7 at 3.0 eV, 3.0 at 3.7 eV and 4.3 at 5.0 eV.", "Light of 589 nm lies above the direct gap, so the index there is the real part of a complex one, which we haven't tested and which can change fast with the wavelength. The mean index doesn't rise from 656 nm to 486, where it is 2.54 and 2.35, so it has no Abbe number.", "Sunlight (AM1.5G) offers 23.7 mA/cm² above the band gap of 1.66 eV, of which a film 500 nm thick on a mirror, with no reflection at its front, absorbs 19.7 by direct transitions. With only the radiative loss of a perfect absorber with that gap, a film's efficiency would be 24.6%. That is as uncertain as the absorption near the edge.", "The shift exceeds the gap that it corrects, so the strength of the absorption near the edge is uncertain. Where that absorption is strong, the index is uncertain too, even at long wavelengths. In a magnet one shift for all transitions is crude, and those within an ion's own shell, which colour many such crystals, are missing. With Pu, spin–orbit coupling could lower the edge by anything from almost nothing to about 1.2 eV, and no value from this spectrum is corrected for that. If p, d or f levels of Pu form a band edge, spin–orbit coupling mixes them, which can brighten a weak or forbidden transition, though not one that parity forbids, and can shrink the spread between polarisations. r²SCAN misplaces the f levels of Pu, so the transitions from or to them are unreliable.", "The remaining notes are on the crystal's structure and ground state.", "The ground state's moments on plutonium are the spins alone, without the orbital moments that spin–orbit coupling brings. The real moments on plutonium, and their order, may be quite different, or they may vanish.", "The magnetic order is undecided, since the lowest states are too close to rank with confidence."]}, "run_times": {"this_property": ["HSE06 single point with band energies, 2 runs (8 atoms, 45 k-points, bands at 10 k-points, spin-polarised): 2.5 to 4.0 min each on 16 vCPUs (Intel Xeon).", "PBEsol+U single point, 2 runs (8 atoms, 12 k-points, spin-polarised): 5 to 12 s each on 4 vCPUs (Intel Xeon).", "PBEsol+U search for the lowest filling of the orbitals (8 atoms, 12 k-points, spin-polarised, light settings): 20 s on 4 vCPUs (Intel Xeon).", "r²SCAN single point with independent-particle optics, 2 runs (8 atoms, 200 k-points, spin-polarised): 17 s (1 k-point for the optics, 25 empty bands) and 2.1 min (49 empty bands, k·p interpolation between the k-points) on 16 vCPUs.", "Together these used 2.4 vCPU-hours."]}}